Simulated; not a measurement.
{"formula": "K3ScSb2S6", "space_group": "C2/m", "property": "band gap", "method": {"name": "HSE06, without phonons or spin–orbit coupling, but for the values that name the coupling", "program": "dft", "known_error": "In our tests on 150 semiconductors to which it gave 1 to 4 eV, HSE06 missed the measured gap by 0.3 eV on average, and was up to about 1 eV too narrow in ionic ones."}, "notes": ["The change that spin–orbit coupling makes to the gap is from HSE06 made self-consistent with it.", "In our tests on 16 gaps under 4 eV, HSE06 with the coupling was 0.2 eV narrower than measured on average, and it can be 1 eV narrower in an ionic crystal.", "Coordinates of k are in the reciprocal axes of the conventional cell."], "values": {"band_gap_eV": 2.09, "gap_type": "direct", "valence_top_at": "zone-boundary point k = (0, 0, 0.5)", "conduction_bottom_at": "zone-boundary point k = (0, 0, 0.5)", "least_direct_gap_eV": 2.09, "band_gap_with_spin_orbit_eV": 2.03, "least_direct_gap_with_spin_orbit_eV": 2.03}, "structure": {"cell": {"a": 6.876, "b": 11.908, "c": 7.58, "beta": 107.62}, "sites": [["K", "2a", 0, 0, 0], ["K", "4g", 0, 0.329, 0], ["Sc", "2d", 0, 0.5, 0.5], ["Sb", "4h", 0, 0.1662, 0.5], ["S", "4i", 0.2489, 0, 0.7023], ["S", "8j", 0.2263, 0.3407, 0.7008]], "relaxed_in": "r²SCAN+rVV10", "starting_structure": "a calculated one from the Alexandria database"}, "ground_state": {"method": "r²SCAN+rVV10", "program": "dft", "energy_above_hull_meV_per_atom": 36, "band_gap_eV": 1.74, "band_gap_with_spin_orbit_eV": 1.68, "magnetic_order": "none"}, "notes_on_the_results": {"notes": ["The valence bands are as high at Γ, to within 0.01 eV."]}, "run_times": {"this_property": ["HSE06 single point with band energies, 2 runs (12 atoms): 22 s (18 k-points, bands at 1 k-point) and 29 s (36 k-points, bands at 5 k-points) on 16 vCPUs (Intel Xeon).", "HSE06+SOC single point with band energies (12 atoms, 18 k-points, bands at 1 k-point): 88 s on 16 vCPUs (Intel Xeon).", "Together these used 37 vCPU-minutes."]}}